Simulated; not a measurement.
{"formula": "KCaCrF6", "space_group": "P-31c", "property": "electric field gradients and quadrupole couplings", "method": {"name": "r²SCAN+U (U = 1 eV on Cr)", "program": "dft", "known_error": "In our tests on 74 crystals, none a known magnet or with a U, 83 quadrupole couplings lay typically 10% from the measured ones, but small ones can be far off, and in four salts with nearly degenerate d orbitals Fe's Mössbauer splittings were mostly 1.6 to 3 times too large."}, "notes": ["The gradients are for atoms at rest. Vzz is the tensor's principal value of largest size. A coupling is the size of eQVzz/h, for the isotope's tabulated quadrupole moment Q (Stone, IAEA, INDC(NDS)-0833, 2021).", "The gradients are those of the magnetic state, whose order, uneven filling of the orbitals or slight distortion can give a site a gradient or an asymmetry that the structure's symmetry forbids. Where it makes a site's atoms differ, the largest is given. An NQR line leaves out the hyperfine field of that order, which would split it.", "The remaining notes are on the crystal's structure and ground state.", "In our tests on five chlorides and bromides, the gap in r²SCAN with a U was up to 1.5 eV too narrow. We have tested no fluoride, whose gap may be several eV too narrow.", "r²SCAN+U can choose the wrong magnetic order, or give one to a crystal that really has none."], "caution": "The crystal's structure or ground state is in some doubt; see the notes after the results.", "values": {"sites": {"K": {"Vzz_1e21_V_per_m2": -0.53, "asymmetry": 0.0, "Vzz_axis": "along c", "isotope": "39K", "quadrupole_coupling_size_MHz": 0.767, "highest_NQR_line_MHz": 0.383}, "Ca": {"Vzz_1e21_V_per_m2": 3.24, "asymmetry": 0.0, "isotope": "43Ca", "quadrupole_coupling_size_MHz": 3.2, "highest_NQR_line_MHz": 0.685}, "Cr": {"Vzz_1e21_V_per_m2": 0.42, "asymmetry": 0.0, "isotope": "53Cr", "quadrupole_coupling_size_MHz": 1.54, "highest_NQR_line_MHz": 0.768}, "F": {"Vzz_1e21_V_per_m2": 7.46, "asymmetry": 0.23}}}, "structure": {"cell": {"a": 5.657, "c": 10.753}, "sites": [["K", "2b", 0, 0, 0], ["Ca", "2c", "1/3", "2/3", 0.25], ["Cr", "2d", "2/3", "1/3", 0.25], ["F", "12i", 0.0443, 0.3929, 0.6503]], "relaxed_in": "r²SCAN+U (U = 1 eV on Cr)", "starting_structure": "a calculated one from the Alexandria database"}, "ground_state": {"method": "r²SCAN+U", "program": "dft", "energy_above_hull_meV_per_atom": 37, "magnetic_order": "ferromagnetic", "kind_of_order_is_decided_in_this_method": false}, "notes_on_the_results": {"notes": ["The remaining notes are on the crystal's structure and ground state.", "The magnetic order is undecided, since the lowest states are too close to rank with confidence."]}, "run_times": {"this_property": ["r²SCAN+U single point with electric field gradients (18 atoms, 196 k-points, spin-polarised): 16 s on 16 vCPUs (Intel Xeon)."]}}